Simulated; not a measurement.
{"material": "amorphous SiO₂/largely crystalline HfO₂ with an oxide layer of 50% In and 50% Zr", "family": "dipole layers between amorphous silica and largely crystalline hafnia", "design": {"dopant": "Zr", "codopant": "In", "share": 50}, "added_cations_1e14_per_cm2": {"In": 3.63, "Zr": 3.63}, "method": "Learned potentials made this structure. NEP89 quenched the two films, and PET-MAD relaxed them, and then, with every mass set to 25 u, melted the middle of the stack at 5000 K, held it at 3200 K for 4.5 ps, cooled it to 1400 K in 9 ps and then to 100 K, and relaxed it. r²SCAN at 500 eV (PAW, Γ point, dipole correction) then relaxed it for up to 12 steps, towards 0.12 eV/Å. Atoms tagged 0 stayed where the potentials put them, and those tagged 2 moved as one body. The undoped stacks' and crystalline oxides' values were calculated beforehand in the DFT code, with the same PAW files. A threshold shift is the vacuum step of a blank, which is the same stack with a layer of HfO₂, less this stack's.", "check_against_measurements": "This method missed its check: for six elements, differences between mean shifts were 0.32 V off, where 0.25 was allowed and predicting no change gives 0.44. That supports a large change's direction, and not its size. The other quantities are unchecked. No measured shift was compared for In. No measured shift was compared for Zr.", "limits": "There is no silicon channel, gate metal or fixed charge, and the layer was put at the interface by hand. The potentials have no explicit long-range electrostatics. PET-MAD's energies favour large dipoles more than r²SCAN's do, so it probably exaggerates differences between layers. The slab's free faces can set its gap. The melt's height is fixed by an assumed volume for each oxide, which the added thickness mostly repeats.", "note": "This is one small glass. Its step scatters from glass to glass by 0.6 to 1.2 V, depending on the layer, so only the mean of many is a prediction. A state's shares are as the DFT code divides it among the atoms, and another division would give other shares.", "zero_of_the_shifts": "The blank only adds HfO₂ to HfO₂, which should shift nothing, yet its vacuum step lies 0.26 ± 0.05 V from that of the stack with no layer, for an unknown cause. So the zero of these shifts is unsure by about that much, and those from the blank were mostly more negative than the measured ones. This layer's mean shift is negative from the blank and positive from the stack with no layer, so the calculation doesn't show which way it moves a threshold.", "threshold_shift_of_all_cells_V": {"mean": -0.121, "standard_error": 0.066, "cells": 128, "mean_from_the_stack_with_no_layer": 0.144}, "r2SCAN": {"vacuum_step_hafnia_less_silica_eV": -1.052, "slab_gap_eV": 4.097, "highest_filled_state_shares": {"Si": 0.01, "O": 0.95, "Hf": 0.0, "Zr": 0.02, "In": 0.02}, "lowest_empty_state_shares": {"Si": 0.04, "O": 0.53, "Hf": 0.18, "Zr": 0.03, "In": 0.22}, "threshold_shift_V": -0.861, "largest_force_left_eV_per_angstrom": 0.185, "dopants": {"In": {"effective_coordination_number": 4.85, "oxygen_bond_angstrom": 2.127, "share_of_its_oxygens_on_Si": 0.62, "share_of_its_oxygens_on_Hf": 0.31}, "Zr": {"effective_coordination_number": 5.36, "oxygen_bond_angstrom": 2.089, "share_of_its_oxygens_on_Si": 0.42, "share_of_its_oxygens_on_Hf": 0.53}}, "Si_O_Si_bridges": 39, "oxygens_on_one_Si": 17, "O_O_bonds": 0}, "structure_from_the_learned_potentials": {"cell_angstrom": [10.5, 10.5, 29.0], "elements": "Si Si O O O O Si Si O Si Si Si O O Si O O O O O Si Si Si O Si Si O O Si Si O Si O O O O O Si Si O O O O O O O O O O O Si O Si O O O Si O O O Si O O O O O O O O Si Si O O O O O O O O Hf Hf O Hf Hf O O Hf O O Hf Hf O O O Hf O O O O O O O Hf O O Hf Hf Hf Hf O O Hf Hf O O O Hf Hf O O O O O O Hf O O Hf Hf O O O O Hf O O Hf O O O Hf O Hf O O O O O O O O Zr O In O Zr Zr O In O O In Zr O O In", "tags": "0101000101110111110101010110000011101111000110111011010110100001100110101222221122222221122112121212111111122221122122211121221212122111112211111111111111111111111111", "positions_angstrom": [[0.085, 1.847, 6.364], [0.978, 7.976, 9.25], [5.733, 1.923, 9.027], [2.132, 2.277, 11.904], [9.48, 2.924, 5.733], [9.494, 8.159, 6.304], [8.336, 3.964, 6.36], [10.188, 8.916, 11.588], [6.788, 7.422, 6.075], [3.123, 3.351, 11.41], [6.784, 2.191, 10.25], [3.371, 2.359, 14.887], [6.843, 3.628, 5.786], [6.16, 6.08, 11.533], [5.265, 7.436, 11.325], [0.436, 4.995, 12.141], [6.239, 8.649, 11.798], [9.252, 7.704, 15.428], [8.656, 5.58, 6.256], [8.284, 9.261, 13.438], [0.212, 9.227, 6.656], [9.867, 3.823, 11.819], [4.4, 2.756, 8.632], [8.298, 4.298, 12.319], [8.275, 7.118, 6.736], [8.953, 7.016, 9.665], [1.066, 8.475, 10.789], [4.267, 8.167, 5.293], [3.259, 9.254, 6.043], [3.869, 7.798, 8.412], [1.657, 8.867, 5.932], [5.261, 3.991, 6.047], [2.279, 6.404, 14.121], [8.371, 5.691, 10.272], [2.339, 10.153, 12.659], [4.216, 2.88, 5.422], [4.089, 7.25, 12.425], [5.948, 1.469, 13.344], [6.684, 9.002, 13.314], [3.529, 3.257, 9.876], [1.594, 2.156, 5.815], [10.28, 0.24, 6.168], [2.362, 7.375, 8.84], [4.747, 7.774, 9.807], [10.148, 10.484, 11.796], [8.092, 7.309, 8.357], [8.218, 1.736, 9.624], [3.796, 4.54, 12.108], [6.589, 3.792, 10.422], [3.715, 9.208, 7.614], [7.293, 4.988, 11.217], [8.979, 8.248, 10.727], [5.203, 6.975, 5.972], [4.442, 2.048, 13.633], [8.313, 3.641, 7.941], [5.92, 10.382, 13.712], [9.588, 8.822, 14.317], [0.012, 2.103, 7.966], [10.455, 6.738, 9.151], [4.516, 6.73, 7.412], [3.172, 1.799, 6.092], [5.078, 5.465, 5.347], [3.427, 1.845, 7.703], [10.498, 8.152, 13.051], [9.946, 3.444, 10.2], [3.462, 0.288, 5.536], [4.916, 3.97, 7.659], [4.212, 2.37, 16.256], [6.386, 1.619, 11.754], [9.313, 2.744, 8.834], [2.445, 6.962, 15.73], [0.502, 9.185, 8.274], [0.41, 8.584, 17.569], [4.241, 4.354, 21.894], [1.765, 2.598, 23.652], [4.574, 6.103, 23.706], [9.824, 2.596, 23.706], [1.765, 6.101, 23.652], [5.396, 1.027, 18.043], [9.804, 6.351, 17.103], [3.131, 9.6, 22.179], [7.014, 9.602, 23.65], [5.719, 7.849, 23.28], [0.467, 4.346, 23.281], [4.241, 0.851, 21.895], [1.713, 7.851, 21.693], [0.466, 7.847, 23.28], [10.482, 10.145, 14.694], [8.072, 9.821, 16.286], [0.47, 0.846, 23.282], [8.382, 9.599, 22.179], [3.03, 2.283, 19.924], [3.068, 7.909, 18.097], [9.494, 0.848, 21.894], [4.196, 2.752, 18.291], [6.964, 7.847, 21.693], [5.54, 9.65, 16.45], [1.765, 9.599, 23.652], [0.3, 9.691, 19.843], [7.015, 6.102, 23.653], [2.767, 4.351, 18.211], [2.902, 9.653, 20.047], [6.675, 4.446, 19.664], [0.058, 0.885, 17.795], [5.485, 6.12, 19.908], [1.541, 8.028, 19.474], [1.219, 4.604, 19.458], [3.13, 6.103, 22.179], [5.716, 0.849, 23.281], [4.573, 9.6, 23.706], [7.011, 2.599, 23.651], [4.354, 9.533, 18.113], [9.356, 9.666, 18.366], [9.824, 6.097, 23.704], [1.714, 4.35, 21.696], [2.738, 3.839, 14.585], [8.38, 2.597, 22.18], [8.381, 6.098, 22.178], [4.571, 2.603, 23.707], [8.117, 9.544, 20.067], [0.472, 2.654, 19.648], [6.346, 7.857, 14.4], [9.491, 4.345, 21.895], [8.173, 2.777, 19.942], [3.131, 2.602, 22.179], [6.963, 0.849, 21.694], [2.732, 0.367, 17.806], [5.716, 4.351, 23.282], [9.367, 2.546, 18.304], [6.961, 4.351, 21.696], [8.03, 6.0, 20.038], [1.714, 0.852, 21.694], [9.492, 7.848, 21.892], [6.905, 7.71, 19.609], [8.362, 7.861, 18.084], [2.74, 6.163, 19.999], [6.624, 0.856, 19.695], [5.684, 7.577, 17.892], [4.242, 7.852, 21.892], [9.824, 9.597, 23.706], [1.584, 0.84, 19.536], [10.078, 4.398, 17.975], [4.106, 6.066, 18.331], [5.641, 9.53, 19.656], [10.205, 2.671, 12.927], [6.94, 2.026, 14.536], [2.084, 1.333, 14.909], [7.84, 2.858, 16.842], [2.434, 8.558, 15.38], [5.63, 2.671, 19.885], [6.094, 4.817, 14.439], [7.705, 4.25, 15.325], [5.378, 4.404, 18.039], [4.253, 5.422, 13.94], [1.178, 6.239, 16.391], [0.945, 0.956, 13.024], [6.791, 0.844, 16.358], [7.992, 0.815, 18.23], [0.864, 4.717, 14.144], [9.663, 4.828, 15.252], [3.854, 6.274, 16.162], [1.397, 10.215, 16.277], [7.019, 7.965, 16.284], [0.311, 6.428, 19.119], [7.732, 5.884, 16.595], [2.384, 8.246, 13.068]]}, "structure_after_r2SCAN": {"cell_angstrom": [10.5, 10.5, 29.0], "elements": "Si Si O O O O Si Si O Si Si Si O O Si O O O O O Si Si Si O Si Si O O Si Si O Si O O O O O Si Si O O O O O O O O O O O Si O Si O O O Si O O O Si O O O O O O O O Si Si O O O O O O O O Hf Hf O Hf Hf O O Hf O O Hf Hf O O O Hf O O O O O O O Hf O O Hf Hf Hf Hf O O Hf Hf O O O Hf Hf O O O O O O Hf O O Hf Hf O O O O Hf O O Hf O O O Hf O Hf O O O O O O O O Zr O In O Zr Zr O In O O In Zr O O In", "tags": "0101000101110111110101010110000011101111000110111011010110100001100110101222221122222221122112121212111111122221122122211121221212122111112211111111111111111111111111", "positions_angstrom": [[0.085, 1.847, 6.364], [0.991, 7.992, 9.248], [5.733, 1.923, 9.027], [1.908, 2.742, 11.867], [9.48, 2.924, 5.733], [9.494, 8.159, 6.304], [8.336, 3.964, 6.36], [10.155, 9.196, 11.393], [6.788, 7.422, 6.075], [3.27, 3.441, 11.54], [6.827, 2.307, 10.122], [3.236, 2.74, 14.566], [6.843, 3.628, 5.786], [6.047, 6.196, 11.456], [5.294, 7.617, 11.224], [0.175, 5.26, 12.051], [6.316, 8.833, 11.541], [9.053, 8.108, 15.162], [8.656, 5.58, 6.256], [8.089, 9.798, 13.262], [0.212, 9.227, 6.656], [9.712, 4.007, 11.793], [4.4, 2.756, 8.632], [8.106, 4.435, 12.376], [8.275, 7.118, 6.736], [8.963, 7.128, 9.667], [1.08, 8.6, 10.756], [4.267, 8.167, 5.293], [3.259, 9.254, 6.043], [3.869, 7.798, 8.412], [1.657, 8.867, 5.932], [5.261, 3.991, 6.047], [2.149, 6.847, 13.827], [8.373, 5.912, 10.449], [2.318, 10.554, 12.38], [4.216, 2.88, 5.422], [4.114, 7.623, 12.324], [5.743, 1.698, 13.055], [6.545, 9.345, 13.054], [3.703, 3.124, 10.025], [1.594, 2.156, 5.815], [10.28, 0.24, 6.168], [2.362, 7.375, 8.84], [4.777, 7.879, 9.726], [10.138, 10.77, 11.468], [8.092, 7.309, 8.357], [8.231, 1.722, 9.561], [3.66, 4.903, 11.909], [6.691, 3.927, 10.256], [3.715, 9.208, 7.614], [7.207, 5.125, 11.187], [8.989, 8.503, 10.52], [5.203, 6.975, 5.972], [4.227, 2.483, 13.093], [8.313, 3.641, 7.941], [5.549, 10.612, 13.35], [9.395, 9.263, 14.091], [0.012, 2.103, 7.966], [10.461, 6.764, 9.203], [4.516, 6.73, 7.412], [3.172, 1.799, 6.092], [5.078, 5.465, 5.347], [3.427, 1.845, 7.703], [10.299, 8.526, 12.892], [9.809, 3.548, 10.196], [3.462, 0.288, 5.536], [4.916, 3.97, 7.659], [4.217, 2.651, 15.826], [6.399, 1.788, 11.596], [9.313, 2.744, 8.834], [2.326, 7.405, 15.438], [0.502, 9.185, 8.274], [0.275, 8.98, 17.233], [4.055, 4.733, 21.515], [1.578, 2.978, 23.272], [4.387, 6.482, 23.326], [9.637, 2.975, 23.327], [1.578, 6.48, 23.273], [5.224, 1.378, 17.713], [9.646, 6.699, 16.766], [2.944, 9.979, 21.799], [6.827, 9.981, 23.271], [5.532, 8.228, 22.901], [0.281, 4.725, 22.902], [4.055, 1.23, 21.516], [1.527, 8.23, 21.314], [0.28, 8.226, 22.901], [10.337, 10.552, 14.446], [7.926, 10.188, 16.018], [0.283, 1.226, 22.902], [8.195, 9.978, 21.799], [2.846, 2.687, 19.555], [2.894, 8.267, 17.714], [9.307, 1.227, 21.514], [4.028, 3.103, 17.92], [6.777, 8.226, 21.314], [5.401, 10.009, 16.112], [1.578, 9.978, 23.272], [0.129, 10.074, 19.49], [6.829, 6.481, 23.274], [2.601, 4.701, 17.807], [2.731, 10.022, 19.659], [6.508, 4.811, 19.282], [-0.092, 1.264, 17.441], [5.311, 6.474, 19.544], [1.361, 8.399, 19.103], [1.072, 4.957, 19.083], [2.944, 6.482, 21.8], [5.53, 1.229, 22.902], [4.386, 9.979, 23.326], [6.825, 2.978, 23.271], [4.191, 9.893, 17.755], [9.177, 10.038, 18.005], [9.638, 6.476, 23.324], [1.527, 4.729, 21.316], [2.647, 4.238, 14.39], [8.194, 2.976, 21.8], [8.194, 6.477, 21.799], [4.384, 2.982, 23.328], [7.935, 9.922, 19.69], [0.29, 3.017, 19.312], [6.252, 8.164, 14.11], [9.305, 4.725, 21.516], [7.994, 3.172, 19.568], [2.944, 2.981, 21.799], [6.777, 1.228, 21.315], [2.61, 0.812, 17.466], [5.529, 4.73, 22.903], [9.22, 2.921, 17.945], [6.775, 4.73, 21.316], [7.855, 6.364, 19.662], [1.527, 1.231, 21.314], [9.306, 8.228, 21.512], [6.734, 8.071, 19.25], [8.223, 8.21, 17.763], [2.573, 6.523, 19.617], [6.451, 1.225, 19.341], [5.52, 7.937, 17.551], [4.056, 8.231, 21.513], [9.637, 9.976, 23.326], [1.408, 1.222, 19.179], [9.966, 4.751, 17.627], [3.95, 6.417, 17.972], [5.468, 9.892, 19.29], [9.986, 2.858, 12.895], [6.66, 2.254, 14.264], [1.99, 1.699, 14.626], [7.726, 3.229, 16.464], [2.358, 8.996, 15.095], [5.44, 3.045, 19.505], [5.943, 5.119, 14.198], [7.617, 4.6, 14.939], [5.203, 4.758, 17.657], [4.146, 5.829, 13.698], [1.057, 6.646, 16.064], [0.829, 1.285, 12.777], [6.612, 1.209, 16.076], [7.841, 1.215, 17.907], [0.795, 5.171, 13.98], [9.555, 5.294, 15.018], [3.738, 6.678, 15.817], [1.263, 10.603, 15.987], [6.897, 8.3, 15.982], [0.15, 6.789, 18.769], [7.577, 6.23, 16.271], [2.37, 8.657, 12.785]]}, "run_times": ["melt and quench of 2 cells with the learned potential PET-MAD, 64 runs (166 atoms): 2,356 to 4,833 s each on 4 vCPUs (AMD EPYC, Intel Xeon).", "r²SCAN relaxation, 128 runs (166 atoms): 92 to 1,070 s each on 16 vCPUs (AMD EPYC, Intel Xeon).", "HSE06 single point, 4 runs (166 atoms): 469 to 972 s each on 16 vCPUs (AMD EPYC, Intel Xeon)."]}